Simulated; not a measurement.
{"formula": "In3Sb", "space_group": "P6_3/mmc", "property": "Mössbauer parameters", "of": {"nucleus": "121Sb"}, "method": {"name": "r²SCAN+rVV10", "program": "dft", "known_error": "In our tests its isomer shifts missed 16 measured ones by 0.5 mm/s on average, and its quadrupole couplings missed 83 measured ones of various elements, three of them Sb's, by 10% in the median."}, "notes": ["The parameters are for atoms at rest. Velocities are for the γ ray of 37.13 keV. The coupling is eQVzz, for the ground level's tabulated quadrupole moment Q of −543 mb (Stone, IAEA, INDC(NDS)-0833, 2021).", "The isomer shift is against InSb, from the density at the nucleus by a straight line that is fitted to the measured shifts of 16 sites. In our tests that line put InSb itself at +0.47 mm/s, and not at zero. How well it ranks similar crystals hasn't been tested.", "Spin–orbit coupling is left out, which can move the gradients at and beside In and Sb. In our tests it moved some heavy elements' by next to nothing, and Bi's in Bi₂Se₃ by over half."], "values": {"sites": {"Sb": {"isomer_shift_mm_per_s": -2.53, "quadrupole_coupling_mm_per_s": -2.91, "Vzz_1e21_V_per_m2": 6.63, "asymmetry": 0, "Vzz_axis": "along c"}}}, "structure": {"cell": {"a": 6.954, "c": 5.137}, "sites": [["In", "6h", 0.8343, 0.6686, 0.25], ["Sb", "2c", "1/3", "2/3", 0.25]], "relaxed_in": "r²SCAN+rVV10", "starting_structure": "a calculated one from the Alexandria database"}, "ground_state": {"method": "r²SCAN+rVV10", "program": "dft", "energy_above_hull_meV_per_atom": 137, "magnetic_order": "none"}, "notes_on_the_results": {"notes": ["By Löwdin's projections, Sb's valence shell holds 1.69 s and 3.21 p electrons, of which the p orbital along the axis of Vzz holds 1.02 electrons, and the two across it 1.09 each on average. These counts move charge from anions to cations, so they compare only between sites with like neighbours, and to about 0.03 electron. In our tests an imbalance of under 0.2 electron followed the gradient poorly. In a few test crystals an s electron was worth about −19 mm/s of shift, and a p electron +1."]}, "run_times": {"this_property": ["r²SCAN+rVV10 single point with electric field gradients, 2 runs (8 atoms): 11 s (1,053 k-points) and 12 s (2,304 k-points) on 16 vCPUs (Intel Xeon).", "r²SCAN+rVV10 single point (8 atoms, 490 k-points): 47 s on 4 vCPUs (Intel Xeon).", "Together these used 9.3 vCPU-minutes."]}}